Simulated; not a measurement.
{"formula": "BaSrAuN", "space_group": "Cmcm", "property": "refractive index and optical absorption", "method": {"name": "r²SCAN with spin–orbit coupling, by independent particles, with the shift that would give HSE06's gap without the coupling, and without excitons, local fields or phonons", "program": "dft", "known_error": "In our tests it missed 15 measured gaps of compounds of Tl, Pb or Bi by 0.4 eV on average, mostly too low, and eight refractive indices were 4% too high."}, "notes": ["Each transition is smeared by 0.1 eV, which limits how well an onset is placed.", "The remaining notes are on the crystal's structure and ground state.", "The ground state's two gaps alone don't show whether spin–orbit coupling has inverted the bands."], "caution": "The crystal's structure or ground state is in some doubt; see the notes after the results.", "structure": {"cell": {"a": 3.85, "b": 19.541, "c": 5.303}, "sites": [["Ba", "4c", 0, 0.1005, 0.25], ["Sr", "4c", 0, 0.2846, 0.25], ["Au", "4c", 0, 0.457, 0.25], ["N", "4c", 0, 0.6966, 0.25]], "relaxed_in": "r²SCAN+rVV10", "starting_structure": "a calculated one, made by putting other elements into a structure from the Materials Project or the Crystallography Open Database and relaxing it with the learned potential PET-OMat"}, "values": {"refractive_index_at_long_wavelengths": 4.47, "electronic_permittivity": 20.0, "refractive_index_at_589_nm": 2.72, "refractive_index_at_589_nm_by_polarisation": {"along a": 2.06, "along b": 3.3, "along c": 2.69}, "birefringence_at_long_wavelengths": 1.218, "birefringence_at_589_nm": 1.242, "abbe_number": null, "onset_of_direct_absorption_at_1_per_μm_eV": 0.22, "onset_above_band_gap_eV": 0.14, "onset_of_direct_absorption_at_10_per_μm_eV": 1.06, "direct_absorption_at_589_nm_per_μm": 45, "efficiency_of_an_ideal_solar_cell_0.5_μm_thick_by_direct_absorption_percent": 0.1}, "ground_state": {"method": "r²SCAN+rVV10", "program": "dft", "energy_above_hull_meV_per_atom": 0, "magnetic_order": "none"}, "notes_on_the_results": {"notes": ["Every transition is moved down by 0.14 eV, which without the coupling would make the least direct gap 0.09 eV, as in HSE06. The coupling widens r²SCAN's least direct gap by 0.01 eV, to 0.23 eV, which the shift makes 0.10 eV. It widens r²SCAN's band gap by 0.01 eV, and the same change turns the 0.08 eV in HSE06 into 0.09 eV.", "Some polarisation reaches 1 per μm at 0.14 eV, and at 0.68 eV all of them do, a spread of 0.53 eV. By axis, it is first reached at 0.27 eV along a, 0.14 eV along b and 0.68 eV along c. In between, the strongest absorption falls back to 1.8 per μm, at 0.33 eV.", "Up to 7 eV, the mean ε₂, smoothed, has peaks of 15 at 1.4 eV and 10 at 2.8 eV.", "Light of 589 nm lies above the direct gap, so the index there is the real part of a complex one, which we haven't tested and which can change fast with the wavelength. The mean index doesn't rise from 656 nm to 486, where it is 3.06 and 2.73, so it has no Abbe number.", "Sunlight (AM1.5G) offers 69.0 mA/cm² above the band gap of 0.09 eV, of which a film 500 nm thick on a mirror, with no reflection at its front, absorbs 68.0. With only the radiative loss of a perfect absorber with that gap, a film's efficiency would be 0.1%.", "Without the coupling, by the same functional and shift, absorption would reach 1 per μm at 0.27 eV, which is 0.19 eV above its band gap of 0.08 eV; the spread between polarisations would be 0.71 eV; at 589 nm the absorption would be 50 per μm and the index 3.00; a film's efficiency would be 0.1%.", "The onsets share the error of HSE06's gap. In our tests on 27 semiconductors to which it gave under 1 eV, HSE06 missed the measured gap by 0.2 eV on average.", "The remaining notes are on the crystal's structure and ground state.", "In r²SCAN+rVV10, a gap as narrow as this crystal's is often half the real one, or less."]}, "run_times": {"this_property": ["r²SCAN single point, 2 runs (8 atoms): 8 s (48 k-points) and 15 s (200 k-points) on 4 vCPUs (AMD EPYC).", "r²SCAN single point with band energies, 4 runs (8 atoms, 120 k-points): from 12 s (bands at 27 k-points) to 23 s (bands at 124 k-points) on 4 vCPUs (AMD EPYC), summing to 63 s.", "HSE06 single point with band energies, 6 runs (8 atoms, 100 k-points): from 26 s (bands at 5 k-points) to 68 s (bands at 13 k-points) on 16 vCPUs, summing to 3.6 min.", "r²SCAN+SOC single point with band energies (8 atoms, 80 k-points, with a search for the band edges over many further k-points): 10 s on 16 vCPUs (AMD EPYC).", "r²SCAN+SOC ground state and band symmetries (8 atoms, 384 k-points): 56 s on 16 vCPUs (AMD EPYC).", "r²SCAN+SOC single point with independent-particle optics (8 atoms, 189 k-points, 5,103-point k-mesh for the optics, 114 empty bands): 18 min on 32 vCPUs (AMD EPYC).", "r²SCAN single point with independent-particle optics (8 atoms, 189 k-points, 5,103-point k-mesh for the optics, 57 empty bands): 2.1 min on 16 vCPUs (AMD EPYC).", "r²SCAN single point with independent-particle optics (8 atoms, 189 k-points, 57 empty bands): 4.0 min on 4 vCPUs (AMD EPYC).", "Together these used 12 vCPU-hours."]}}